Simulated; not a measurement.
{"formula": "KCuMn2Br8", "space_group": "P-3", "property": "orbital make-up of the electronic states", "method": {"name": "r²SCAN+U+rVV10 (U = 1.7 eV on Mn), with Löwdin's projections of the states", "program": "our DFT code", "known_error": "In our tests on eleven compounds of Cr to Ni, VASP's U, which acts on other orbitals than our DFT code's, gave the d states 1 to 9 points more of the valence edge, in one made the lowest empty state another band's, and moved the d states' centre up by up to 0.4 eV and the anion's p down by up to 0.6 in the five where those were compared, while another choice of orbitals often changes a share by 10 to 60% of itself."}, "notes": ["Our DFT code projects the states on free atoms' orbitals, made orthogonal by Löwdin's method, and our own script averages over energy, so counts and shares are approximate.", "A shell's centre is the mean energy of the middle 80% of its filled states, over all its element's atoms, and its marks are the means around their 10% and 90% points. Its count includes its share of the bonds, so a formally empty shell has one too.", "Energies are from the Fermi level, and states are counted down to −12 eV, or −17 for K 3p and Br 4p. A shell may have gaps between its marks, so its centre is a mean and needn't be a level. Weight in a distant band can pull a mark far out, and the centre too.", "The U lowers the filled states of the shell that it acts on and raises the empty ones, so these figures depend on its size.", "Densities of states are of both spins, and are converged to about 5%, except beside narrow peaks and in dips. Those at the Fermi level are averaged over about 0.1 eV, so beside a steep edge they take in its tail.", "The empty d shell of K isn't projected on, though those of Ca, Sr and Ba are. So the other atoms' figures take in part of that weight, and can read up to about a fifth higher than they would beside one of those three.", "The rest of the states lies in shells that aren't named, such as most elements' outer s, or in no orbital, as between the atoms. Most metals' empty p shells aren't projected on, so their neighbours' counts and shares take in part of that weight.", "These states are calculated without spin–orbit coupling, which would split Br 4p.", "The remaining notes are on the crystal's structure and ground state.", "r²SCAN binds monovalent Cu in halides too weakly against divalent Cu and the metal, by 0.3 to 0.5 eV for each Cu atom in our tests against measurement. So it makes the real CuCl, CuBr and CuI unstable, and halides with less Cu too stable.", "r²SCAN+U+rVV10 can choose the wrong magnetic order, or give one to a crystal that really has none."], "caution": "The crystal's structure or ground state is in some doubt; see the notes after the results.", "structure": {"cell": {"a": 6.611, "c": 8.999}, "sites": [["K", "1a", 0, 0, 0], ["Cu", "1b", 0, 0, 0.5], ["Mn", "2d", "1/3", "2/3", 0.2699], ["Br", "2d", "1/3", "2/3", -0.0012], ["Br", "6g", -0.0288, 0.2924, 0.3343]], "relaxed_in": "r²SCAN+U+rVV10 (U = 1.7 eV on Mn)", "starting_structure": "a calculated one from the Alexandria database"}, "values": {"filled_shells": {"K 3p": {"electrons_per_atom": 6.0, "centre_eV": -12.7, "lower_mark_eV": -12.7, "upper_mark_eV": -12.7}, "Cu 3d": {"electrons_per_atom": 9.4, "centre_eV": -3.18, "lower_mark_eV": -4.4, "upper_mark_eV": -1.7}, "Mn 3d": {"electrons_per_atom": 5.2, "centre_eV": -3.4, "lower_mark_eV": -4.4, "upper_mark_eV": -1.2}, "Br 4p": {"electrons_per_atom": 5.5, "centre_eV": -2.08, "lower_mark_eV": -4.2, "upper_mark_eV": -0.6}}, "states_at_the_fermi_level_per_eV_per_atom": 0.15, "mean_states_per_eV_per_atom_in_ranges_from_the_fermi_level": {"−1.5 to 0 eV": 1.07, "−0.3 to 0 eV": 0.33, "0 to 0.3 eV": 0.26, "0 to 1.5 eV": 0.11}, "shares_at_the_fermi_level_percent": {"Br 4p": 77, "Cu 3d": 16, "Mn 3d": 5, "the rest": 2}, "states_at_the_fermi_level_per_eV_per_atom_of_its_element": {"Cu 3d": 0.28, "Mn 3d": 0.049, "Br 4p": 0.17}}, "ground_state": {"method": "r²SCAN+U+rVV10", "program": "our DFT code", "energy_above_hull_meV_per_atom": 100, "magnetic_order": "ferrimagnetic"}, "notes_on_the_results": {"notes": ["Within 1.5 eV of the Fermi level the density of states, per eV and atom and averaged over about 0.1 eV, is highest (1.56) at −1.15 eV. Within 1.5 eV of the Fermi level it is lowest (0.000) at the upper end of that range.", "The remaining notes are on the crystal's structure and ground state.", "The Mn ions lie on a symmetry axis and, by a rough count from the net moment, may have their d level partly filled, and no run started from a Jahn–Teller distortion that alternates from ion to ion. So r²SCAN+U+rVV10 could have missed a gap that needs such a distortion, or an order of the orbitals or charges.", "The electrons with a U may settle in several states, and this is the lowest that a search found in this cell.", "The crystal comes out as a metal with its U, which suits insulators: a U favours moments, and an order of charges or orbitals that would open a gap can be missed."]}, "run_times": {"this_property": ["Our DFT code, r²SCAN+U+rVV10 single point with density of states (12 atoms, 144 k-points, 1,152-point k-mesh for the density of states, spin-polarised): 90 s on 16 vCPUs (Intel Xeon)."]}}